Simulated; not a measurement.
{"formula": "Sn2S3", "space_group": "Pnma", "property": "barrier to an ion's migration", "of": {"ion": "S", "charge": -2, "mechanism": "vacancy", "path": "the easiest"}, "method": {"name": "HSE06 in a supercell, on paths from nudged elastic bands in the learned potential PET-MAD", "program": "The DFT code, with UPET 0.3.1 and ASE 3.30 for the paths", "known_error": "In our tests on 21 barriers of charged defects in insulators, nearly all of them vacancies, HSE06 missed the measured one by 0.16 eV on average and was too low in 17, where r²SCAN missed by 0.13 eV."}, "notes": ["The barrier is the least energy, above the lowest form of one isolated vacancy, at which the hops that were found join into an endless path. The energy to make the vacancy, its binding to other defects, and zero-point motion are left out.", "The potential's own figures come from structures that the learned potential PET-MAD relaxed and DFT didn't. The potential was trained on r²SCAN, and has no notion of charge.", "HSE06 samples the supercell's whole zone with a mesh of 4 k-points.", "Within one search, any second potential only recalculates the energies, with no atom moved, and its figures aren't given here.", "An element's sites are numbered in the order in which the structure lists them.", "The search follows a limited number of forms and hops, and can miss a lower path.", "Fixed settings of the search for hops, unless a run says otherwise: BFGS relaxes the defect's forms to 0.015 eV/Å or for 150 steps, whichever comes first. Each hop is first relaxed halfway along, in up to 5 of the roomiest ways past the atoms in between. Only hops that may bear on a barrier, and a few more, get a band, by one of those ways. Another way gets one only if its middle lies below that band's top, so a lower way can be missed. A band starts with 5 to 9 images between its ends, and has springs of 1 eV/Å² and the improved tangent. FIRE moves it to 0.3 eV/Å or for 25 steps, and then, with its top image climbing and looser limits for the others, to 0.04 eV/Å or for 80 steps. A band that passes a resting place is split there. A top image that hasn't settled is then moved on its own, by BFGS. A hop is given up if its ends relax to other places, if over 0.12 eV/Å is left on its top image, or if an atom jumps over 2.2 Å between images. In a larger cell BFGS relaxes each form and saddle to 0.01 eV/Å or for 110 steps, with a saddle kept from moving along its unstable mode, or along its band if none is found. It counts as lost there if its fastest atom's distance to one of its 4 nearest neighbours changes by over 0.3 Å. Any band still running 120 minutes into the search is stopped, and so is any relaxation at 180 minutes.", "Fixed settings of the denser bands in PET-MAD: up to 12 hops that still have no saddle, and may decide the easiest path or the barrier that was asked for, get such bands from two starts, and keep the lower. Those have 7 to 35 images between their ends, whatever number the run has set, and springs of 5 eV/Å². FIRE moves them whole for up to 250 steps, and only then do their top images climb, by BFGS. They are given up 220 minutes into the search, and in this potential the search's other two limits on time are 180 minutes longer than usual.", "Fixed settings of DFT's correction of a hop: it takes up to 10 quasi-Newton steps, which start from the potential's force constants and move no atom over 0.2 Å. They end once the next is predicted to change the energy by under 0.02 eV, or 0.06 after the last that is allowed, and that change is added. A saddle whose first forces reach 0.15 eV/Å (rms) is also tested by a step off it, if any step is left. HSE06 takes its own such steps after the semilocal functional's, from that one's geometry and force constants wherever it has settled the cell.", "The values leave out spin–orbit coupling."], "caution": "Some of these results are doubtful; see the notes after them.", "structure": {"cell": {"a": 8.974, "b": 3.758, "c": 14.084}, "sites": [["Sn", "4c", 0.0213, 0.25, 0.1682], ["Sn", "4c", 0.163, 0.25, 0.5517], ["S", "4c", 0.0199, 0.25, 0.3935], ["S", "4c", 0.1633, 0.25, 0.996], ["S", "4c", 0.2844, 0.25, 0.7122]], "relaxed_in": "r²SCAN+rVV10", "starting_structure": "a measured one from the Crystallography Open Database"}, "values": {"barrier_eV": 0.77, "path_crosses_the_crystal": "along b", "hops_calculated_in_DFT": [{"between": "S2 and S3", "length_Å": 3.61, "saddle_above_the_lowest_form_eV": 0.77}, {"between": "S3 and S1", "length_Å": 3.63, "saddle_above_the_lowest_form_eV": 0.85}, {"between": "S2 and S1", "length_Å": 3.7, "saddle_above_the_lowest_form_eV": 1.01}], "energy_above_the_lowest_form_eV": {"S2": 0.0, "S3": 0.03, "S1": 0.16}, "neighbours_of_the_moving_ion": {"at_the_limiting_saddle": "2 Sn at 2.37 to 2.61 Å, 1 more Sn at 3.14 Å and 4 S at 3.20 to 3.58 Å", "nearest_other_atom_there": "Sn at 3.43 Å", "nearest_Sn_there_had_they_not_moved": "1.94 to 2.08 Å", "nearest_Sn_when_it_is_on_its_lattice_site": "3 at 2.51 to 2.64 Å"}, "by_the_learned_potential_alone": {"barrier_without_size_correction_eV": null, "energies_along_the_limiting_hop_without_size_correction_eV": [0.0, 0.09, 0.34, 0.61, 0.82, 0.92, 0.61, 0.24, 0.1], "limiting_hop_bows_by_Å": 0.4}}, "ground_state": {"method": "r²SCAN+rVV10", "program": "dft", "energy_above_hull_meV_per_atom": 0, "magnetic_order": "none"}, "notes_on_the_results": {"notes": ["The supercell has 80 atoms and repeats every 11.7 Å, with the crystal's lattice held. The vacancy is made by removing S²⁻, against a uniform background charge, so no polaron goes with it. The lattice is r²SCAN+rVV10's, and HSE06's own could give another barrier. Nothing is added to HSE06 for the dispersion forces that the ground state's method has. The potential has no notion of charge, so its own energies may be those of another charge.", "As the potential relaxes it in this supercell, without DFT, the vacancy is lowest at S2. It is 0.06 eV higher at S3 and 0.18 eV higher at S1.", "The barrier isn't corrected for the strain between the defect and its periodic copies, which is often worth 0.1 eV. The potential's correction, from a cell of 320 atoms (20.6 Å), wasn't applied, since its energies shift there against each other by up to 0.31 eV, which is more than strain would explain, so the cell's size may matter more than usual. The potential's own barrier is about the same in both cells, at 0.92 and 0.92 eV.", "For comparison, r²SCAN+rVV10 by the DFT code puts the limiting saddle 0.80 eV above the same form of the vacancy, in the same supercell, where HSE06 has 0.77. r²SCAN+rVV10's forces were already small for the vacancy, which it left as the potential had relaxed it.", "On the vacancy as the potential had relaxed it, HSE06 found forces of 0.20 eV/Å (rms), and took 1 step, which moved atoms by up to 0.05 Å. On the saddle as r²SCAN+rVV10 had relaxed it, HSE06 found forces of 0.16 eV/Å (rms), and took 1 step, which moved atoms by up to 0.05 Å.", "Of 15 candidate hops, the potential has a finished band for 10. With no correction for the cell's size, it has the limiting hop's top at 0.92 eV. The lowest hops that this calculation left to the potential are one from S2 to S2, of 3.48 Å, with its top at 1.21 eV; one from S2 to S2, of 3.76 Å along b, at 1.26 eV; one from S2 to S1, of 3.56 Å in the ac plane, at 1.28 eV. Those with no finished band include one from S3 to S3, of 3.76 Å along b, whose roughly relaxed middle lies at 1.86 eV.", "HSE06's barrier was sought only for the easiest path. In the semilocal functional, the easiest path takes 0.81 eV, and joining hops into one network in all three directions takes 1.57 eV, by a calculation that rests partly on structures which only the potential relaxed.", "The potential's own barrier has no value, since the vacancy's forms shift against each other by 0.23 eV between supercells of 80 and 320 atoms. Taken as they stand, its energies give 0.92 eV in this supercell.", "The remaining notes are on the crystal's structure and ground state.", "At its size, the gap in r²SCAN+rVV10 is typically 20 to 40% too narrow, by our tests, and can be under half the real one."]}, "run_times": {"this_property": ["HSE06 single point (20 atoms, 12 k-points): 20 s on 16 vCPUs (AMD EPYC).", "HSE06 single point, 15 runs (79 atoms, 4 k-points, charged cell): 64 to 95 s each on 32 vCPUs (AMD EPYC), summing to 19 min.", "r²SCAN+rVV10 single point (20 atoms, 12 k-points): 11 s on 4 vCPUs (AMD EPYC).", "r²SCAN+rVV10 single point, 16 runs (79 atoms, 4 k-points, charged cell): 14 to 28 s each on 16 vCPUs (AMD EPYC), summing to 5.3 min.", "The learned potential PET-MAD, relaxations and nudged elastic bands for a vacancy's hops, then single points of the smaller cell in PET-OMat (79 atoms, at least 10 paths, minima and saddles relaxed again with 319 atoms): 9.1 min on 16 vCPUs (AMD EPYC).", "The learned potential PET-MAD, finite-difference Hessian to precondition DFT's steps, 6 runs (79 atoms): 57 to 93 s each on 4 vCPUs (AMD EPYC), summing to 7.7 min.", "Together these used 15 vCPU-hours."]}}